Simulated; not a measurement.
{"series": "As in place of the Si on the dangling bonds in a stack of SiO₂ on Si(001)", "what_changes": "the site", "about": "These values are gathered from the members' own records, and the series may have further members that aren't given here. A pair of members is compared in the methods that have both. The methods disagree on it if two put it in opposite orders, each by more than any stated margin, and it's otherwise too close to tell if one is within that margin. Signs are counted likewise. A percentage is null where the mean size is within the margin. Agreement between methods doesn't show that they're right.", "quantities": [{"quantity": "the energy that passivation takes up, in eV, with atoms exchanged with their elements and the Fermi level at mid-gap in Si", "methods_and_checks": ["Plane-wave PAW DFT, with waves that fade out about a cutoff of 510 eV and end at 561, the one k-point (¼, ¼, ¼) and 0.01 eV of Gaussian smearing. The meta-GGA r²SCAN and the screened hybrid HSE06 each relaxed all the atoms, at a fixed lattice. The learned potential PET-MAD proposed the forms. Each defect is in its lowest held charge, and a group such as OH is whole unless a note says otherwise. A layer's band edges are calculated apart, in the same functional on a k-mesh, and lined up by the potential at its inner atoms. They are the bulk material's, and lack a thin layer's confinement, though a monolayer's are those of the lone sheet. A crystal's have r²SCAN's shift from spin–orbit coupling, which nothing else has, and a glass's lie in the tails of its bands. Against 10 measured activation energies of H₂'s reaction with dangling bonds and of the H's loss, with zero-point terms, HSE06 was 0.35 eV off on average (16% of their size). That missed our marks, but beat predicting no change between like cases. The others' mean misses were: HISS 0.36 eV (17%), r²SCAN 0.39 eV (18%). At the Si and Ge of a channel, its barriers counted from H₂ in the gas were on average 0.33 eV too low (21%), and its energies to free an H atom 0.48 eV too high (18%). Some of the measured barriers count from H₂ dissolved in the oxide, which could move that first error by 0.1 eV (6%) either way. Those are all in Si, SiGe, SiC or SiO₂, and no other material's, passivant's or step's energy was checked. r²SCAN's anharmonic X–H stretches were on average 2.6% from 12 measured ones, some of them on free surfaces. That failed our check, as it did no better between like cases than predicting no change. Against 10 measured levels of dangling bonds at Si and SiC under SiO₂, HSE06 was 0.58 eV off on average (28% of the gap). That failed our check, as it did no better between like cases than predicting no change. On Si its +1/0 levels were on average 0.31 eV too low (28%), and its 0/−1 levels 0.13 eV too high (12%). On SiC those of a C adatom over a second-layer C, which may not be the measured centre, were 2.01 eV too high (62%). Against 46 measured levels of main-group defects in bulk crystals, placed in the middle of such stacks' channels, HSE06 gave a value for 43, and was 0.13 eV off on average (7% of the gap). That missed our marks, but beat predicting no change between like cases. Against 24 measured levels of transition metals placed likewise, HSE06 was 0.18 eV off on average (13% of the gap). That passed our check. Against 9 measured levels in insulators, which are less surely assigned, HSE06 gave a value for 7, and was 0.54 eV off on average (8% of the insulator's calculated gap), mostly too low. That missed our marks, but beat predicting no change between like cases. Against 36 measured valence offsets at insulators, HSE06 was 0.73 eV off on average (36% of their size), mostly too low. That missed our marks, but beat predicting no change between like cases. HSE06's isotropic hyperfine couplings were a median of 22% from 9 measured ones. That missed our marks, but beat predicting no change between like cases. For SiO₂ on Si(001), the HSE06 barrier for holes from Si into amorphous SiO₂, as a mean over its interfaces, is 0.74 eV (17%) under the median of 4 laboratories' measurements. For SiO₂ on Si(001), the HSE06 barrier for electrons from the valence edge of Si into amorphous SiO₂, as a mean over its interfaces, is 0.49 eV (12%) under the median of 2 laboratories' measurements."], "members": [{"member": "a dangling bond on Si, backed by three O, at H139, 3.1 Å into the amorphous SiO₂ from interface 1, Si(001) under SiO₂", "HSE06": 1.61, "HISS": 1.8, "r²SCAN": 1.77}, {"member": "a dangling bond on Si, backed by three Si (a model of the Pb1 centre), at H136, 0.7 Å into the Si from interface 2, Si(001) under SiO₂", "HSE06": -1.45, "HISS": -1.52, "r²SCAN": -1.41}], "agreement": {"margin": 0.05, "all methods": {"on_each_member's_sign": {"agree": 2, "disagree": 0}, "on_each_pair's_order": {"agree": 1, "disagree": 0}}, "HISS against HSE06": {"on_each_member's_sign": {"agree": 2, "disagree": 0}, "on_each_pair's_order": {"agree": 1, "disagree": 0}, "mean_difference": 0.06, "mean_absolute_difference_as_percent_of_the_mean_size": 8.5, "mean_absolute_difference_in_changes_between_members_as_percent_of_their_mean_size": 8.5}, "r²SCAN against HSE06": {"on_each_member's_sign": {"agree": 2, "disagree": 0}, "on_each_pair's_order": {"agree": 1, "disagree": 0}, "mean_difference": 0.1, "mean_absolute_difference_as_percent_of_the_mean_size": 6.5, "mean_absolute_difference_in_changes_between_members_as_percent_of_their_mean_size": 3.9}}}]}